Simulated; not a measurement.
{"formula": "EuVF6", "space_group": "R-3", "property": "band gap", "method": {"name": "HSE06, without phonons or spin–orbit coupling", "program": "dft", "known_error": "In our tests on 44 magnetic insulators of 3d metals, HSE06 missed the measured gap, mostly an edge of absorption, by 0.7 eV on average, and was usually too wide."}, "notes": ["The least direct gap is taken within one spin.", "HSE06's band edges were sought on its k-mesh, at points where the ground state's bands lie at or near their edges, and where its own levels pointed to a narrower gap. So a place that symmetry doesn't fix is usually taken from those bands, and is only rough.", "HSE06 can hold up moments and open a false gap in a compound that is really a metal, as many with one d electron or a mixed valence are.", "HSE06 with spin–orbit coupling isn't set up here for magnets.", "Spin–orbit coupling, which is left out, splits a partly filled f shell, and may change this gap markedly.", "Coordinates of k are in the reciprocal axes of the conventional cell.", "The remaining notes are on the crystal's structure and ground state.", "r²SCAN can make the volume of a compound of divalent Eu 5% too small. It also binds trivalent Eu too weakly, by about 0.6 eV for each Eu atom beyond its usual error, in our test against measurement.", "r²SCAN+U can choose the wrong magnetic order, or give one to a crystal that really has none."], "caution": "The crystal's structure or ground state is in some doubt; see the notes after the results.", "values": {"band_gap_eV": 1.03, "gap_type": "indirect, but nearly direct", "valence_top_at": "zone-boundary point k = (0, 0, 1.5)", "conduction_bottom_at": "zone-boundary point k = (0, 0.5, 1)", "least_direct_gap_eV": 1.04, "least_direct_gap_at": "near k = (0.18, 0.13, 1.19)", "band_gap_with_spin_orbit_eV": null, "sizes_of_the_largest_moments_within_atomic_spheres_μB": {"Eu": 5.91, "V": 1.51}}, "structure": {"cell": {"a": 5.39, "c": 14.739}, "sites": [["Eu", "3a", 0, 0, 0], ["V", "3b", 0, 0, 0.5], ["F", "18f", 0.0362, 0.3909, 0.2425]], "relaxed_in": "r²SCAN+U (U = 1 eV on V)", "starting_structure": "a calculated one, made by putting other elements into a structure from the Materials Project or the Crystallography Open Database and relaxing it with the learned potential PET-OMat"}, "ground_state": {"method": "r²SCAN+U", "program": "dft", "energy_above_hull_meV_per_atom": 35, "band_gap_eV": 0.0, "magnetic_order": "ferromagnetic", "kind_of_order_is_decided_in_this_method": false}, "notes_on_the_results": {"notes": ["Both edges belong to the majority spin.", "The structure was relaxed as a metal's, since r²SCAN+U leaves it no gap.", "The remaining notes are on the crystal's structure and ground state.", "The crystal's relaxation moved far from the starting structure.", "Its Eu has a moment of about 6 μB, which marks it as trivalent, or nearly so. The real trivalent ion has no moment in its ground state, since its orbital moment, which is left out here, cancels its spin. r²SCAN+U also puts its one empty majority-spin 4f level at or just above the Fermi level, which closes any real gap or makes it far too narrow.", "The magnetic order is undecided, since the lowest states are too close to rank with confidence.", "In its magnetic order, a distortion strains the crystal by up to 2.5% and shifts atoms by up to 0.06 Å, which is averaged out in the structure that is given.", "r²SCAN puts europium's filled 4f states too high, which often closes a gap, and then makes its magnetic order unreliable. In that functional the crystal's electrons nearly fill whole bands, so the real one may well be a semiconductor."]}, "run_times": {"this_property": ["HSE06 single point with band energies, 3 runs (8 atoms, 5×5×5 k-mesh, spin-polarised): from 41 s (bands at 15 k-points) to 58 s (bands at 14 k-points) on 16 vCPUs, summing to 2.6 min."]}}